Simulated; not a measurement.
{"subject": "Diffusion of one Cr adatom at a B step (with a triangular microfacet) of Au(111)", "series": ["Adatoms at a B step (with a triangular microfacet) of Au(111), in which the adatom changes", "Cr adatoms at a B step (with a triangular microfacet) of metals' close-packed faces, in which the substrate's metal changes"], "substrate": "The cell has Au₉₆ and one adatom, in 11.60 × 13.60 Å at 90°, and is 25.6 Å high. It was cut from the fcc crystal (a = 4.101 Å in r²SCAN+rVV10), with close-packed rows along x, and its lowest 48 atoms are held. The slab is the vicinal (3 3 2) face, whose straight steps have no kinks and lie only five or six rows apart. The clean slab was relaxed in each semilocal method, also from one random shake, which found nothing lower by over 0.02 eV. No other reconstruction was tried, whatever the real face does.", "method": {"r²SCAN+rVV10": "Plane-wave PAW in the DFT code, with a cutoff of 510 eV (the middle of a smooth one), 3 × 3 k-points centred on Γ, Gaussian smearing of 0.15 eV extrapolated to zero, and a dipole correction. Spin is collinear, with a free moment. Each site and saddle is converged to 0.03 eV/Å on DFT's own forces, and each saddle's DFT curvature along its path is negative or nearly zero, unless a doubt says otherwise. Forces had an SCF tolerance of 1e-6 eV an atom, which is looser than the default. Each energy had the default, and the program's search for lower electronic states. Its search took in a site that another search had found, and that proved lower in this method.", "PBEsol": "Converged in the same way at its own lattice constant (-0.4%), with a cutoff of 420 eV. It had a search of its own, from r²SCAN+rVV10's paths. Its search took in a site that another search had found, and that proved lower in this method.", "RPBE": "Converged in the same way at its own lattice constant (+2.4%), with a cutoff of 420 eV. r²SCAN+rVV10's points didn't give its barriers, so it had a search of its own, from those paths.", "search": "The learned potential PET-OMat-S v1.0.0, corrected to this case's 44 r²SCAN+rVV10 points, proposed the structures. From 19 unlike places it found 7 sites and traced 10 paths between sites, and 3 exchanges with one surface atom, of which DFT followed the lowest if it came within about 0.6 eV of the hops. Every energy here is DFT's, but which sites a saddle joins, and the stability of each point in other directions, rest on that corrected potential.", "left_out": "The energies have no zero-point or thermal part, and no spin–orbit coupling. The cell is neutral, and the surface has no defects but those named."}, "known_errors": ["Against 5 measured barriers along steps, r²SCAN+rVV10's median error is 35% (0.27 eV), and against 10 measured Ehrlich–Schwoebel barriers it is 0.15 eV (120% of their mean size), with 0.68 eV the worst. PBEsol's are 39% and 136%, and RPBE's 30% and 98%. Always guessing the median measured value would err by 18% and 0.05 eV (44%), so both miss our marks. It was noticed afterwards that one measured descent probably counts from a trap at the step's brink. Counted so, r²SCAN+rVV10's median error falls to 0.10 eV (85%), which still misses. Real steps have kinks, at which descent can be easier. On flat faces, mostly of metals, r²SCAN+rVV10's barriers have a median error of 26% against 87 measurements, which misses our mark of 20%.", "Against 26 measured adsorption energies of metal atoms, nearly all on metals, r²SCAN+rVV10's median error is 26% (0.53 eV; always guessing the measured median gives 15%), and it binds too strongly in 21. That misses our mark of 10%.", "A harder search from other starts, begun on another potential, was made for 7 random cases of this sort (1 slower one had not ended, and may do worse). It changed none of 27 barriers by over 0.03 eV, and 1 more had a value in only one of the searches. Rearranged structures are only met by chance, and it met one over 0.1 eV below the usual search's lowest in none of those cases.", "In 4 random cases at steps, one more layer with a finer k-mesh and more vacuum changed barriers by a mean of 0.02 eV (4% of their mean size) and at most 0.05 eV, and adsorption energies by a mean of 0.01 eV (1% or less of their mean size) and at most 0.01 eV. It changed one case's Ehrlich–Schwoebel barriers by more, from +0.09 to -0.06 eV by a hop, and from -0.07 to -0.16 by exchange. Wider terraces weren't tried. "], "meanings": "An adsorption energy is from the clean slab and the free atom, and is negative where the atom binds. The terrace's hop runs along the step, between the first and second rows behind the edge's own. A barrier for descending counts from the lowest site at the brink, or from the terrace's if the brink has none. An Ehrlich–Schwoebel barrier is the descent's saddle less that of the terrace's hop. In an exchange the adatom takes the place of an atom of the edge, and pushes it out to the step's foot. Exchange on the terrace and along the foot isn't covered, though on some (100) faces it is the terrace's easier move.", "energies_eV": {"barrier for hopping on the terrace": {"PBEsol": 0.068, "RPBE": 0.088}, "barrier for hopping along the step's foot": {"r²SCAN+rVV10": 0.308, "PBEsol": 0.332, "RPBE": 0.27}, "barrier for descending by a hop": {"r²SCAN+rVV10": 0.379, "PBEsol": 0.436, "RPBE": 0.351}, "Ehrlich–Schwoebel barrier, by a hop": {"r²SCAN+rVV10": 0.329, "PBEsol": 0.346, "RPBE": 0.281}, "barrier for descending by exchange": {"r²SCAN+rVV10": 0.119, "PBEsol": 0.142, "RPBE": 0.066}, "Ehrlich–Schwoebel barrier, by exchange": {"r²SCAN+rVV10": 0.069, "PBEsol": 0.052, "RPBE": -0.004}, "energy at the step's foot, from the terrace": {"PBEsol": -0.77, "RPBE": -0.546}, "adsorption energy at the step's foot": {"r²SCAN+rVV10": -3.246, "PBEsol": -3.464, "RPBE": -2.608}}, "not_found": ["The barrier for hopping on the terrace isn't given in r²SCAN+rVV10, as its search lost a lower site.", "The energy at the step's foot from the terrace isn't given in r²SCAN+rVV10, as its search lost a lower site."], "agreement_between_methods": ["The barrier for hopping along the step's foot spans 0.062 eV among these 3 methods, or 20% of their mean size.", "The adsorption energy at the step's foot spans 0.856 eV among these 3 methods, or 28% of their mean size.", "Of descent by a hop and descent by exchange, descent by exchange is lower in r²SCAN+rVV10, PBEsol and RPBE."], "rates_per_second": {"about": "At 25, 100, 250 and 400 °C, for crossing one copy of that saddle from the site that its barrier counts from, by transition-state theory with no tunnelling or recrossing. Every method takes r²SCAN+rVV10's prefactors, which treat the adatom alone, on a held slab, as a quantum harmonic oscillator. The prefactors haven't been checked against measurements, and an error of 0.1 eV in a barrier changes a rate 49-fold at 25 °C and 5.6-fold at 400 °C.", "hopping on the terrace": {"prefactor": "2.1e12, 2.1e12, 2.1e12, 2.1e12 (from vibrations of 2.7, 3.1 and 5.5 THz at the site, and 3.8 and 5.6 THz across the saddle)", "note": "The barrier is under 3 kT from 25 °C in PBEsol, and from 100 °C in RPBE. The motion is then no longer by separate hops, and the rate is only a scale.", "PBEsol": "1.5e11, 2.6e11, 4.7e11, 6.6e11", "RPBE": "6.9e10, 1.4e11, 3.0e11, 4.7e11", "fastest_over_slowest": "2.2, 1.9, 1.6, 1.4"}, "hopping along the step's foot": {"prefactor": "2.3e12, 2.3e12, 2.3e12, 2.3e12 (from vibrations of 2.6, 4.4 and 5.1 THz at the site, and 4.7 and 5.5 THz across the saddle)", "r²SCAN+rVV10": "1.4e7, 1.6e8, 2.5e9, 1.1e10", "PBEsol": "5.6e6, 7.6e7, 1.5e9, 7.5e9", "RPBE": "6.3e7, 5.2e8, 5.8e9, 2.2e10", "fastest_over_slowest": "11, 6.9, 4, 2.9"}, "descending by a hop": {"prefactor": "2.3e12, 2.3e12, 2.3e12, 2.3e12 (from vibrations of 2.7, 3.1 and 5.5 THz at the site, and 3.8 and 5.2 THz across the saddle)", "r²SCAN+rVV10": "9.1e5, 1.8e7, 5.1e8, 3.3e9", "PBEsol": "9.9e4, 3.0e6, 1.5e8, 1.3e9", "RPBE": "2.7e6, 4.2e7, 9.6e8, 5.4e9", "fastest_over_slowest": "27, 14, 6.6, 4.3"}, "descending by exchange": {"prefactor": "2.1e12, 2.1e12, 2.1e12, 2.1e12 (assumed to be that for hopping on the terrace, so these rates may be tenfold off or more)", "note": "The barrier is under 3 kT from 25 °C in RPBE, and from 250 °C in r²SCAN+rVV10, and from 400 °C in PBEsol. The motion is then no longer by separate hops, and the rate is only a scale.", "r²SCAN+rVV10": "2.1e10, 5.2e10, 1.5e11, 2.7e11", "PBEsol": "8.5e9, 2.6e10, 9.1e10, 1.8e11", "RPBE": "1.6e11, 2.7e11, 4.9e11, 6.8e11", "fastest_over_slowest": "19, 11, 5.4, 3.7"}}, "sites_and_saddles_in_r²SCAN+rVV10": {"terrace site": {"nearest_neighbours_A": "2 Au at 2.65, 1 Au at 2.66", "distance_beyond_the_edge's_row_A": -3.13, "height_over_the_edge's_row_A": 2.2, "most_displaced_atom_of_the_slab": "Au, by 0.10 Å", "adatom's_Bader_charge_e": 0.77, "adatom's_Hirshfeld_moment_muB": 4.55, "cell's_moment_muB": 4.67, "change_in_the_work_function_eV": -0.62, "atoms_around_the_adatom_A": "Cr 0.00 0.00 0.00; Au 1.54 1.09 -1.86; Au -1.54 1.09 -1.86; Au 0.00 -1.34 -2.30; Au 0.00 3.42 -1.59; Au 2.91 -1.32 -2.26; Au -2.91 -1.32 -2.26"}, "saddle on the terrace, whose barrier isn't given": {"nearest_neighbours_A": "1 Au at 2.59, 1 Au at 2.60, 1 Au at 3.02, 1 Au at 3.03", "distance_beyond_the_edge's_row_A": -3.62, "height_over_the_edge's_row_A": 2.17, "most_displaced_atom_of_the_slab": "Au, by 0.21 Å", "adatom's_Bader_charge_e": 0.78, "adatom's_Hirshfeld_moment_muB": 4.54, "cell's_moment_muB": 4.65, "change_in_the_work_function_eV": -0.58, "adatom's_rough_share_of_the_motion_along_the_path": 0.97, "atoms_around_the_adatom_A": "Cr 0.00 0.00 0.00; Au 0.84 -0.92 -2.28; Au -0.78 1.68 -1.82; Au -2.08 -0.82 -2.03; Au 2.13 1.47 -1.57; Au -0.68 -3.24 -2.56"}, "site at the brink": {"energy_over_the_terrace_site_eV": -0.002, "nearest_neighbours_A": "1 Au at 2.62, 2 Au at 2.67", "distance_beyond_the_edge's_row_A": -0.74, "height_over_the_edge's_row_A": 2.12, "most_displaced_atom_of_the_slab": "Au, by 0.09 Å", "adatom's_Bader_charge_e": 0.74, "adatom's_Hirshfeld_moment_muB": 4.55, "cell's_moment_muB": 4.61, "change_in_the_work_function_eV": -0.64, "atoms_around_the_adatom_A": "Cr 0.00 0.00 0.00; Au 0.00 -1.37 -2.24; Au -1.49 1.11 -1.91; Au 1.49 1.11 -1.91; Au -2.89 -1.33 -2.15; Au 2.90 -1.33 -2.15"}, "saddle of the descent by a hop": {"energy_over_the_terrace_site_eV": 0.378, "nearest_neighbours_A": "2 Au at 2.59", "distance_beyond_the_edge's_row_A": 1.03, "height_over_the_edge's_row_A": 1.83, "most_displaced_atom_of_the_slab": "Au, by 0.12 Å", "adatom's_Bader_charge_e": 0.67, "adatom's_Hirshfeld_moment_muB": 4.73, "cell's_moment_muB": 4.82, "change_in_the_work_function_eV": -0.61, "adatom's_rough_share_of_the_motion_along_the_path": 0.97, "atoms_around_the_adatom_A": "Cr 0.00 0.00 0.00; Au 1.56 -0.70 -1.94; Au -1.56 -0.70 -1.94; Au 0.00 -3.06 -2.19; Au 0.00 0.91 -3.73; Au 2.92 -3.12 -2.21; Au -2.92 -3.12 -2.21; Au 4.38 -0.72 -1.96; Au -4.39 -0.72 -1.96"}, "saddle of the descent by exchange": {"energy_over_the_terrace_site_eV": 0.117, "nearest_neighbours_A": "1 Au at 2.54, 1 Au at 2.63, 1 Au at 2.68", "distance_beyond_the_edge's_row_A": -0.92, "height_over_the_edge's_row_A": 1.76, "most_displaced_atom_of_the_slab": "Au, by 0.83 Å", "adatom's_Bader_charge_e": 0.82, "adatom's_Hirshfeld_moment_muB": 4.35, "cell's_moment_muB": 4.49, "change_in_the_work_function_eV": -0.43, "adatom's_rough_share_of_the_motion_along_the_path": 0.28, "atoms_around_the_adatom_A": "Cr 0.00 0.00 0.00; Au -0.15 2.04 -1.51; Au 1.36 -1.33 -1.81; Au -1.53 -1.28 -1.78; Au 2.54 1.14 -1.47; Au -2.83 1.16 -1.49; Au -0.11 0.29 -3.97"}, "site at the step's foot": {"nearest_neighbours_A": "1 Au at 2.62, 3 Au at 2.78, 1 Au at 2.79", "distance_beyond_the_edge's_row_A": 2.47, "height_over_the_edge's_row_A": -0.09, "most_displaced_atom_of_the_slab": "Au, by 0.34 Å", "adatom's_Bader_charge_e": 0.86, "adatom's_Hirshfeld_moment_muB": 4.3, "cell's_moment_muB": 4.52, "change_in_the_work_function_eV": -0.21, "atoms_around_the_adatom_A": "Cr 0.00 0.00 0.00; Au 0.00 -0.95 -2.44; Au 1.44 1.61 -1.75; Au -1.44 1.61 -1.75; Au 1.43 -2.37 -0.26; Au -1.43 -2.37 -0.27; Au 2.90 -0.79 -2.13; Au -2.90 -0.79 -2.13"}, "saddle along the step's foot": {"energy_over_the_terrace_site_eV": -0.423, "nearest_neighbours_A": "1 Au at 2.61, 1 Au at 2.62, 2 Au at 2.81", "distance_beyond_the_edge's_row_A": 2.47, "height_over_the_edge's_row_A": 0.01, "most_displaced_atom_of_the_slab": "Au, by 0.21 Å", "adatom's_Bader_charge_e": 0.82, "adatom's_Hirshfeld_moment_muB": 4.4, "cell's_moment_muB": 4.61, "change_in_the_work_function_eV": -0.26, "adatom's_rough_share_of_the_motion_along_the_path": 0.85, "atoms_around_the_adatom_A": "Cr 0.00 0.00 0.00; Au 0.00 -2.59 -0.31; Au 0.00 1.71 -1.99; Au 1.45 -0.83 -2.26; Au -1.45 -0.84 -2.26; Au 2.87 -2.46 -0.39; Au -2.87 -2.46 -0.39; Au 2.89 1.61 -1.89; Au -2.89 1.61 -1.89"}}, "clean_surface": {"work_function_eV": {"r²SCAN+rVV10": 5.19, "PBEsol": 5.21, "RPBE": 4.96}}, "free_atom": {"moment_muB": {"r²SCAN+rVV10": 6.0, "PBEsol": 6.0, "RPBE": 6.0}}, "run_times": ["r²SCAN+rVV10 relaxation of a bulk metal in the DFT code (1 atoms): 8 s on 8 vCPUs (AMD EPYC).", "r²SCAN+rVV10 relaxation of a clean slab (96 atoms): 1,033 s on 16 vCPUs (Intel Xeon).", "search for sites and paths on the learned potential PET-OMat-S v1.0.0 (97 atoms): 252 s on 8 vCPUs (Intel Xeon).", "r²SCAN+rVV10 single points that steer the search in the DFT code, 9 runs (97 atoms): 16 to 25 s each on one H100.", "search for sites and paths on the learned potential PET-OMat-S v1.0.0, corrected to the DFT points so far, 12 runs (97 atoms): 206 to 565 s each on 8 vCPUs (AMD EPYC, Intel Xeon).", "r²SCAN+rVV10 points that settle a minimum, and its search for lower states, in the DFT code, 7 runs (97 atoms): 45 to 88 s each on one H100.", "r²SCAN+rVV10 points that settle a saddle, and its search for lower states, in the DFT code, 4 runs (97 atoms): 57 to 288 s each on one H100.", "r²SCAN+rVV10 single point of a clean slab, with the search for lower states, in the DFT code (96 atoms): 1,977 s on 16 vCPUs (Intel Xeon 6975P-C).", "r²SCAN+rVV10 states of a free atom in the DFT code (1 atoms): 31 s on 8 vCPUs (AMD EPYC).", "r²SCAN+rVV10 single points for the adatom's vibrations in the DFT code, 6 runs (97 atoms): 57 to 66 s each on one H100.", "PBEsol relaxation of a bulk metal in the DFT code (1 atoms): 7 s on 8 vCPUs (AMD EPYC).", "PBEsol relaxation of a clean slab, 2 runs (96 atoms): 101 to 1,015 s each on 16 vCPUs (Intel Xeon, Intel Xeon 6975P-C).", "PBEsol single point of a clean slab, with the search for lower states, in the DFT code (96 atoms): 1,478 s on 16 vCPUs (Intel Xeon).", "PBEsol states of a free atom in the DFT code (1 atoms): 10 s on 8 vCPUs (AMD EPYC).", "PBEsol points that settle a minimum, and its search for lower states, in the DFT code, 4 runs (97 atoms): 30 to 46 s each on one H100.", "PBEsol points that settle a saddle, and its search for lower states, in the DFT code, 5 runs (97 atoms): 46 to 137 s each on one H100.", "RPBE relaxation of a bulk metal in the DFT code (1 atoms): 7 s on 8 vCPUs (AMD EPYC).", "RPBE relaxation of a clean slab, 2 runs (96 atoms): 78 to 1,030 s each on 16 vCPUs (AMD EPYC, Intel Xeon Platinum 8488C).", "RPBE single point of a clean slab, with the search for lower states, in the DFT code (96 atoms): 596 s on 16 vCPUs (Intel Xeon).", "RPBE states of a free atom in the DFT code (1 atoms): 10 s on 8 vCPUs (AMD EPYC).", "RPBE points that settle a minimum, and its search for lower states, in the DFT code, 5 runs (97 atoms): 33 to 55 s each on one H100.", "RPBE points that settle a saddle, and its search for lower states, in the DFT code, 5 runs (97 atoms): 40 to 71 s each on one H100.", "RPBE single points that steer the search in the DFT code, 4 runs (97 atoms): 18 to 22 s each on one H100.", "PBEsol single points that steer the search in the DFT code, 5 runs (97 atoms): 14 to 23 s each on one H100."]}